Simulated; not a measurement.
{"formula": "ScW4Mo5", "space_group": "P4/mmm", "property": "plasma frequency and Fermi velocity", "method": {"name": "r²SCAN", "program": "The DFT code and BoltzTraP2 26.3.1", "known_error": "In our tests on 28 metals, its plasma frequencies missed the measured ones by 13% in the median and were mostly too high, most of all in the magnets Fe and FeSn, at 1.7 and 2.6 times the measured."}, "notes": ["BoltzTraP2 interpolated the bands from 2079 irreducible k-points. The sums over the Fermi surface are at 300 K, without spin–orbit coupling. The plasma frequency is Drude's, unscreened. All electrons are taken to have one mean free path λ, which isn't calculated. Correlations that make electrons heavier are left out."], "structure": {"cell": {"a": 3.17, "c": 16.129}, "sites": [["Sc", "1a", 0, 0, 0], ["W", "2g", 0, 0, 0.2048], ["W", "2g", 0, 0, 0.4019], ["Mo", "1d", 0.5, 0.5, 0.5], ["Mo", "2h", 0.5, 0.5, 0.1142], ["Mo", "2h", 0.5, 0.5, 0.3058]], "relaxed_in": "r²SCAN", "starting_structure": "a calculated one from the Alexandria database"}, "values": {"plasma_frequency_eV": 4.4, "rms_fermi_velocity_1e5_m_per_s": 4.78, "resistivity_times_mean_free_path_1e-16_ohm_m2": 13.3, "lowest_plasma_frequency_eV": 2.43, "highest_plasma_frequency_eV": 5.11, "resistivity_times_mean_free_path_along_best_axis_1e-16_ohm_m2": 9.94, "resistivity_times_mean_free_path_along_worst_axis_1e-16_ohm_m2": 40.5}, "ground_state": {"method": "r²SCAN", "program": "dft", "energy_above_hull_meV_per_atom": 42, "magnetic_order": "none"}, "notes_on_the_results": {"notes": ["The plasma frequency is 5.11 eV in the ab plane and 2.43 along c, with a root mean square of 4.40. On their own k-mesh, these sums have 0.53 states per eV and atom at the Fermi level.", "The resistivity times λ is 9.94 × 10⁻¹⁶ Ω m² in the ab plane and 40.5 along c, with a harmonic mean of 13.3."]}, "run_times": {"this_property": ["r²SCAN single point with band energies (10 atoms, 288 k-points, bands at 63 k-points): 18 s on 4 vCPUs (AMD EPYC).", "r²SCAN single point with band energies, 9 runs (10 atoms, 288 k-points): from 10 s (bands at 144 k-points) to 30 s (bands at 1,039 k-points) on 16 vCPUs (AMD EPYC), summing to 2.8 min.", "BoltzTraP2, band interpolation and Boltzmann transport, 5 runs (10 atoms): from 4 s (9 bands, 63 irreducible k-points) to 34 s (9 bands, 2,079 irreducible k-points) on 4 vCPUs (AMD EPYC), summing to 58 s.", "Together these used 50 vCPU-minutes."]}}